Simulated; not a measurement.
{"formula": "Ca3TeO6", "space_group": "R-3", "property": "dielectric response", "method": {"name": "r²SCAN perturbation theory, at 0 K", "program": "dft", "known_error": "In our tests against measurements, in r²SCAN, electronic permittivities of main-group and closed-shell compounds were typically 4% too high (65 crystals), and static ones under 20 were 4% off (85, mostly measured at room temperature)."}, "notes": ["The indices and the reflectance, at normal incidence, hold well below the gap and above the vibrations, and the polarisability is by Clausius and Mossotti's relation. A single permittivity is a mean over directions, and the single index and the reflectance follow from the mean electronic permittivity. The principal indices are listed lowest first, and the birefringence is their spread.", "Tensors have x along a and y in the plane of a and b, and a Born tensor is that of the atom at its site's listed position, with a row for each direction of the field. An element's sites are numbered in the structure's order.", "The listed frequencies are harmonic, at Γ and transverse, with each degenerate set given once. Stability away from Γ wasn't calculated.", "The values leave out spin–orbit coupling.", "The remaining notes are on the crystal's structure and ground state.", "The gap in r²SCAN is typically 20 to 30% too narrow, by our tests."], "structure": {"cell": {"a": 9.392, "c": 11.05}, "sites": [["Ca", "18f", 0.0389, 0.2684, 0.2085], ["Te", "3a", 0, 0, 0], ["Te", "3b", 0, 0, 0.5], ["O", "18f", 0.0262, 0.1767, 0.8955], ["O", "18f", 0.0287, 0.1863, 0.4047]], "relaxed_in": "r²SCAN", "starting_structure": "a calculated one from the Open Quantum Materials Database"}, "values": {"static_permittivity": 8.58, "electronic_permittivity": 3.21, "ionic_permittivity": 5.37, "refractive_index": 1.79, "principal_refractive_indices": [1.778, 1.799, 1.799], "birefringence": 0.022, "reflectance_below_the_gap": 0.08, "electronic_polarisability_Å3_per_formula_unit": 14.2, "static_permittivity_tensor": [[8.72, 0, 0], [0, 8.72, 0], [0, 0, 8.3]], "electronic_permittivity_tensor": [[3.24, 0, 0], [0, 3.24, 0], [0, 0, 3.16]], "born_charges_e": [{"site": "Ca", "mean": 2.36, "tensor": [[2.3, -0.04, -0.04], [0.01, 2.49, -0.06], [-0.21, 0.06, 2.3]]}, {"site": "Te1", "mean": 4.8, "tensor": [[4.64, 0.01, 0], [-0.01, 4.64, 0], [0, 0, 5.13]]}, {"site": "Te2", "mean": 4.82, "tensor": [[5.1, 0.15, 0], [-0.15, 5.1, 0], [0, 0, 4.27]]}, {"site": "O1", "mean": -1.99, "tensor": [[-1.85, 0.23, -0.21], [0.21, -2.29, 0.46], [-0.2, 0.47, -1.83]]}, {"site": "O2", "mean": -1.98, "tensor": [[-1.65, 0.15, -0.16], [0.17, -2.26, 0.47], [-0.12, 0.46, -2.03]]}], "infrared_active_frequencies_cm-1": [129, 135, 171, 204, 239, 246, 269, 275, 329, 338, 346, 350, 405, 410, 464, 467, 588, 619, 632, 642], "permittivity_that_each_adds": [0.04, 0.0, 0.12, 0.0, 0.45, 0.88, 0.83, 0.37, 0.01, 0.0, 0.0, 0.12, 0.47, 1.36, 0.01, 0.01, 0.13, 0.41, 0.03, 0.12], "other_optical_frequencies_cm-1": [186, 191, 207, 220, 226, 234, 258, 278, 306, 311, 418, 428, 429, 458, 589, 639, 704, 716], "highest_polar_longitudinal_frequency_cm-1": 725}, "ground_state": {"method": "r²SCAN", "program": "dft", "energy_above_hull_meV_per_atom": 0, "magnetic_order": "none"}, "notes_on_the_results": {"notes": ["Of the 5.37 that the ions add to the mean permittivity, 1.36 comes from the vibration at 410 cm⁻¹ (kinetic energy 69% O and 26% Te), 0.88 from that at 246 cm⁻¹ (68% Ca and 26% O) and 0.83 from that at 269 cm⁻¹ (63% Ca, 26% Te and 11% O). The lowest vibration that adds 0.1 or more is at 171 cm⁻¹ (67% Ca, 19% O and 14% Te), and adds 0.12. The polar vibrations' mean frequency, weighted by what each adds and taken over inverse squares, is 306 cm⁻¹.", "The lowest optical vibration's kinetic energy is 54% Te, 24% Ca and 22% O, and the highest one's 99% O.", "The structure's symmetry forbids piezoelectricity."]}, "run_times": {"this_property": ["r²SCAN DFPT Γ-point phonons, permittivity and Born charges with their ground state (20 atoms, 32 k-points, further k-points of its own for the field's response): 40 s on 16 vCPUs (Intel Xeon)."]}}